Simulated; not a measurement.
{"formula": "Rb2TlCl3", "space_group": "Immm", "property": "refractive index and optical absorption", "method": {"name": "r²SCAN+rVV10 by independent particles, moved to HSE06's gap, without excitons, local fields, phonons or spin–orbit coupling", "program": "dft", "known_error": "In our tests on 54 crystals with direct gaps over 1.2 eV, it missed the refractive index measured below the gap by 3% on average, while Abbe numbers were about a quarter too high, and absorption near the edge was often only half the measured."}, "notes": ["If p, d or f levels of Tl form a band edge, spin–orbit coupling mixes them, which can shrink the spread between polarisations.", "The onsets share the error of HSE06's gap. In our tests on ten halides of Tl or Pb, HSE06 without spin–orbit coupling missed the measured gap by 0.3 eV on average, either way.", "In our tests on five halides of Tl or Pb, HSE06's gap with the coupling was 0.4 to 1.0 eV narrower than the measured one.", "Coordinates of k are in the reciprocal axes of the conventional cell.", "The remaining notes are on the crystal's structure and ground state.", "Without spin–orbit coupling, the gap in r²SCAN+rVV10 of a halide of Tl or Pb is typically about 10% too narrow.", "With spin–orbit coupling a gap in r²SCAN+rVV10 is usually too narrow, so it needn't be nearer the real one than the gap without."], "caution": "Some of these results are doubtful; see the notes after them.", "values": {"refractive_index_at_long_wavelengths": 1.72, "electronic_permittivity": 2.97, "refractive_index_at_589_nm": 1.76, "refractive_index_at_589_nm_by_polarisation": {"along a": 1.75, "along b": 1.78, "along c": 1.75}, "birefringence_at_long_wavelengths": 0.022, "birefringence_at_589_nm": 0.029, "abbe_number": 27, "onset_of_direct_absorption_at_1_per_μm_eV": 4.99, "onset_above_band_gap_eV": 0.08, "onset_of_direct_absorption_at_10_per_μm_eV": 5.02, "direct_absorption_at_589_nm_per_μm": 0, "efficiency_of_an_ideal_solar_cell_0.5_μm_thick_by_direct_absorption_percent": 0.0}, "structure": {"cell": {"a": 4.584, "b": 6.475, "c": 13.748}, "sites": [["Rb", "4i", 0, 0, 0.3336], ["Tl", "2a", 0, 0, 0], ["Cl", "2d", 0.5, 0, 0.5], ["Cl", "4j", 0.5, 0, 0.1638]], "relaxed_in": "r²SCAN+rVV10", "starting_structure": "a calculated one from the Open Quantum Materials Database"}, "ground_state": {"method": "r²SCAN+rVV10", "program": "dft", "energy_above_hull_meV_per_atom": 16, "magnetic_order": "none"}, "notes_on_the_results": {"notes": ["Every transition is moved up by 0.59 eV, which makes the least direct gap 4.99 eV, as in HSE06. The band gap in HSE06 is 4.91 eV, and without phonons nothing is absorbed between the two.", "The transition across r²SCAN+rVV10's least direct gap, at the zone-boundary point k = (0, 0.5, 0.5), is allowed: its Kane energy 2|p|²/m is 3.26 eV, as a mean over polarisations (0.00 along a, 8.9 along b and 0.87 along c).", "Some polarisation reaches 1 per μm at 4.99 eV, and at 5.16 eV all of them do, a spread of 0.17 eV. By axis, it is first reached at 5.16 eV along a, 4.99 eV along b and 5.01 eV along c.", "Up to 12 eV, the mean ε₂, smoothed by 0.1 eV, has peaks of 2.2 at 5.2 eV, 4.7 at 6.8 eV, 3.2 at 9.4 eV and 2.9 at 11.6 eV.", "Spin–orbit coupling, which is left out, narrows the least direct gap by 0.45 eV, and may move the onsets by as much."]}, "run_times": {"this_property": ["HSE06 single point with band energies (6 atoms, 32 k-points, bands at 4 k-points): 6 s on 16 vCPUs (Intel Xeon).", "r²SCAN+rVV10 single point with independent-particle optics (6 atoms, 72 k-points, 62 bands, k·p interpolation between the k-points): 17 s on 4 vCPUs (Intel Xeon).", "r²SCAN+rVV10 single point with independent-particle optics (6 atoms, 72 k-points, 1 k-point for the optics, 18 empty bands): 10 s on 4 vCPUs (AMD EPYC).", "Together these used 3.4 vCPU-minutes."]}}